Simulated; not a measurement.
{"step": "tmm* → CH2C(CH)CH2* + H*", "abbreviations": {"tmm": "trimethylenemethane, C4H6"}, "face": "Mo(111)", "about": "Part of a network of reactions for the thermal atomic layer deposition of Mo on itself. The slab was cut from the crystal at rev-vdW-DF2's lattice (a = 3.149 Å), and is 9.7 Å thick, with its lowest 50% of atoms held. In rev-vdW-DF2 its surface energy is 8% above that of the lowest face that was tried, (110). In rev-vdW-DF2's tests of this slab with Cl, CO and an adatom, a finer k-mesh than the energies' moved an energy of adsorption by up to 0.03 eV (1.5%), a wider cell (where the site was the same) by 0.010 eV (0.6%), and more held layers by 0.06 eV (3.7%), where the percentages are of those energies' mean size.", "method": "Plane-wave PAW DFT in our DFT code. rev-vdW-DF2 made the structures and vibrations, from starts that learned potentials proposed, and r²SCAN+rVV10, optB88-vdW and RPBE are single points on those structures. optB88-vdW is close kin to rev-vdW-DF2, so their agreement shows little, and RPBE has no dispersion, so it binds large fragments too weakly. A star marks what is adsorbed. Each fragment is alone in its cell on a clean face, where a film that grows is crowded and rough. Energies are electronic, with no zero-point energy unless they say so. The slab is Mo84, with its lowest 42 atoms held, in a cell of 1.20 nm² by 25 Å, with a dipole correction. Its k-mesh is 2×2 shifted for structures and 3×3 shifted for energies, which are extrapolated from a Gaussian smearing of 0.2 eV. Each energy had a search for lower electronic states. rev-vdW-DF2's also tested for a magnet, and the other methods have spin only where it found one. Wavenumbers are with the slab held still, so by the reduced mass the stretch of a bond to one of its atoms is too low, by up to about half where that atom is much the lighter. Reactants and products are each at their lowest found, and apart, from runs that aren't among those timed here. Atoms count as bonded within 1.22 times the sum of their covalent radii plus 0.1 Å, and hollows of different stacking aren't told apart.", "search": "The learned potential PET-MAD began 18 scans and 40 guesses with the bonds half made, and refined the lowest, which it also tried at 24 other places. Another learned potential climbed from 32 copies of the lowest tops. DFT tried 4 of the lowest paths, and a lower one may exist. Moves between sites and conformers are taken to be faster than the step. One calculator jumped between all these structures, which is the likely cause of any warning on its trajectory's energy.", "known_errors": ["Against 15 barriers of small molecules on Ru, Rh, Ir and NiAl, derived from measurements (three are those of functionals that match molecular beams, one of them RPBE), the mean absolute error was 0.41 eV (46% of the mean size) in rev-vdW-DF2, 0.50 (55%) in r²SCAN+rVV10, 0.35 (39%) in optB88-vdW and 0.16 (18%) in RPBE. On average rev-vdW-DF2 put the 7 from the gas 0.56 eV (77%) too low, the 5 splittings on the surface 0.29 eV (31%) too low and the 3 recombinations 0.28 eV (22%) too high. In rev-vdW-DF2, 29 differences between them of over 0.2 eV (0.87 on average) were 58% off, and 86% had the right sign. So rev-vdW-DF2 missed our pass mark (0.2 eV and 25%, with differences under 50% off and 85% right in sign). RPBE met it. Trends between faces are barely tested. No measured case had a halogen, a precursor or a large ligand, or was on Mo or a silicide.", "A random 162 steps were searched again on PET-MAD alone, about three times as hard and from another seed. In rev-vdW-DF2 its top was over 0.1 eV lower (about 14% of a typical barrier) in 24, and that much higher in 11. Only 10 of the lower ones were converged saddles that lead to the products, and those were at most 0.5 eV lower.", "As a test of the program alone, VASP made r²SCAN+rVV10 single points on the same structures for 1099 steps of smaller fragments without spin. Its barriers differed from our DFT code's by a mean 0.004 eV (0.6% of their mean size), and by at most 0.03."], "outcome": "The top is a saddle that was converged on DFT's forces, with a negative curvature along its mode. DFT relaxations from its two sides gave the structures before and after it. Those could stop at 0.05 eV/Å, so either may be a shelf and no true minimum.", "top_above_the_reactants_eV": {"rev-vdW-DF2": 0.87, "r²SCAN+rVV10": 0.93, "optB88-vdW": 0.95, "RPBE": 1.02, "range": "0.15 eV, 16% of their mean size (0.08 eV without RPBE)"}, "reaction_energy_eV": {"rev-vdW-DF2": 0.0, "r²SCAN+rVV10": -0.05, "optB88-vdW": 0.08, "RPBE": 0.12, "range": "0.17 eV, of values near zero (0.13 eV without RPBE)", "signs": "differ"}, "rates": {"about": "By transition-state theory, at kT/h over the highest in free energy of the top and the two sides, with no tunnelling, diffusion or count of equivalent paths. Where two fragments meet, a constant is per site, and is to be multiplied by both coverages. The adsorbate's atoms vibrate harmonically on a rigid slab, with imaginary modes and those under 50 cm⁻¹ raised to that, which understates the entropy of what is loosely bound.", "°C": [200, 300, 400], "forward": {"rev-vdW-DF2_zero_point_change_to_the_top_eV": -0.16, "rev-vdW-DF2_prefactor_over_the_top_at_300_°C_per_s": "4.0e+12", "log10_rate_constant_per_s": {"rev-vdW-DF2": [5.1, 6.4, 7.4], "r²SCAN+rVV10": [4.4, 5.9, 6.9], "optB88-vdW": [4.1, 5.7, 6.7], "RPBE": [3.4, 5.1, 6.3], "range": [1.7, 1.3, 1.1], "range_without_RPBE": [1.0, 0.7, 0.7]}}, "backward": {"rev-vdW-DF2_zero_point_change_to_the_top_eV": -0.03, "rev-vdW-DF2_prefactor_over_the_top_at_300_°C_per_s": "8.6e+12", "log10_rate_constant_per_s": {"rev-vdW-DF2": [4.0, 5.6, 6.8], "r²SCAN+rVV10": [2.8, 4.7, 5.9], "optB88-vdW": [3.9, 5.5, 6.7], "RPBE": [3.6, 5.3, 6.5], "range": [1.2, 0.9, 0.9], "range_without_RPBE": [1.2, 0.9, 0.9]}}}, "in_rev-vdW-DF2": {"apart": {"tmm*": "C to 1 Mo (×3); C to 2 Mo", "CH2C(CH)CH2*": "C to 2 Mo (×3); C to 1 Mo", "H*": "H to 2 Mo"}, "along_the_path": {"before": {"eV_against_the_top_on_the_structures_mesh": -0.86, "parting_C1–H2_Å": 1.11, "bonded": "C to 2 Mo (×3); C to 1 Mo"}, "top": {"eV_against_the_top_on_the_structures_mesh": 0.0, "parting_C1–H2_Å": 1.82, "bonded": "C to 2 Mo (×3); H to 1 Mo; C to 1 Mo"}, "after": {"eV_against_the_top_on_the_structures_mesh": -0.94, "parting_C1–H2_Å": 3.6, "bonded": "C to 2 Mo (×3); H to 2 Mo; C to 1 Mo"}}, "at_the_top": {"bonds_to_the_slab_Å": {"C1–Mo(s)": [2.17, 2.3], "H2–Mo(s)": [1.79], "C4–Mo(s)": [2.4, 2.52], "C5–Mo(s)": [2.21], "C8–Mo(s)": [2.31, 2.38]}, "own_bonds_Å": {"C1–C4": 1.44, "C4–C5": 1.45, "C4–C8": 1.48}, "bader_charge_e": -1.37, "bader_charges_e": {"C1": -0.47, "C4": -0.12, "C5": -0.28, "C8": -0.38}, "work_function_eV": {"clean": 4.27, "with_it": 4.23}, "d_band_centre_of_the_bonded_atoms_when_clean_eV": -0.12, "largest_move_of_a_slab_atom_Å": 0.25, "wavenumbers_cm-1": "614i 152 153 201 299 309 323 371 460 518 541 571 623 768 804 841 931 974 1043 1053 1263 1293 1360 1391 1584 2876 2911 2954 2976 3082", "structure_Å": "C1 0.00 0.00 1.14; H2 -1.50 -0.65 1.94; H3 -0.10 1.08 1.36; C4 1.17 -0.60 1.71; C5 2.25 0.20 2.25; H6 3.05 -0.31 2.78; H7 1.95 1.17 2.69; C8 1.25 -2.08 1.63; H9 0.36 -2.55 2.08; H10 2.19 -2.45 2.09; Mo(s) 0.86 -1.28 -0.57; Mo(s) -1.84 -0.66 0.19; Mo(s) 2.59 0.77 0.15; Mo(s) 1.66 -3.69 0.03"}}, "run_times": ["a search for a fragment's poses with the learned potential PET-MAD (94 atoms): 404 s on 16 vCPUs (AMD EPYC).", "a search for a step's saddles with the learned potential PET-MAD (94 atoms): 1,240 s on 16 vCPUs (Intel Xeon).", "rev-vdW-DF2 search for a saddle and its ends in our DFT code, with the learned potential PET-MAD choosing the steps, 2 runs (94 atoms): 687 to 1,242 s each on 16 vCPUs (AMD EPYC).", "rev-vdW-DF2 relaxation of a slab in our DFT code (84 atoms): 71 s on 16 vCPUs (Intel Xeon).", "rev-vdW-DF2 single point on a slab in our DFT code, with a search for lower electronic states, 3 runs (84 to 94 atoms): 55 to 1,354 s each on 16 vCPUs (AMD EPYC, Intel Xeon).", "r²SCAN+rVV10 single point on a slab in our DFT code, with a search for lower electronic states, 2 runs (84 to 94 atoms): 183 to 309 s each on 16 vCPUs (AMD EPYC).", "optB88-vdW single point on a slab in our DFT code, with a search for lower electronic states, 2 runs (84 to 94 atoms): 81 to 138 s each on 16 vCPUs (Intel Xeon).", "RPBE single point on a slab in our DFT code, with a search for lower electronic states, 2 runs (84 to 94 atoms): 168 to 365 s each on 16 vCPUs (Intel Xeon).", "searches for saddles and their ends with a learned potential, and not DFT (94 atoms): 19 s on one shared H100.", "rev-vdW-DF2 force constants of an adsorbate by finite differences in our DFT code, 2 runs (94 atoms): 586 to 921 s each on 16 vCPUs (AMD EPYC)."]}